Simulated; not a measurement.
{"formula": "AuI3", "space_group": "P-1", "property": "Bader charges", "method": {"name": "r²SCAN+rVV10, with Bader's analysis of the density", "program": "our DFT code", "known_error": "In our tests on over 100 crystals, our DFT code's and VASP's mean charges of an element differed by 0.01 e in the median, and by about 0.3 e at most, in perchlorates, where our DFT code's match a calculation with all the electrons."}, "notes": ["Sites are numbered by element in the order of the structure's list, and are given only where an element's atoms differ by 0.05 e or more.", "A Bader charge is not an oxidation state: in a salt it's usually smaller, and in an alloy it also counts how the atoms share the space.", "Our own script averages the atoms' charges, and gives any maximum of the density on a bond between two like atoms of a non-metal or metalloid to those atoms.", "The values leave out spin–orbit coupling.", "The remaining notes are on the crystal's structure and ground state.", "Another structure of this formula may hold other molecules, as an isomer does, and then isn't a form of the same compound."], "caution": "The crystal's structure or ground state is in some doubt; see the notes after the results.", "structure": {"cell": {"a": 6.818, "b": 6.986, "c": 7.061, "alpha": 69.49, "beta": 79.16, "gamma": 73.05}, "sites": [["Au", "2i", 0.0092, 0.1636, 0.1722], ["I", "2i", 0.2368, 0.5138, 0.7247], ["I", "2i", 0.2508, 0.8275, 0.0764], ["I", "2i", 0.2832, 0.1475, 0.4008]], "relaxed_in": "r²SCAN+rVV10", "starting_structure": "a calculated one from the Open Quantum Materials Database"}, "values": {"mean_charges_e": {"Au": 0.14, "I": -0.05}, "charges_of_unlike_sites_e": {"I1": -0.14, "I2": 0.07, "I3": -0.07}, "mean_basin_volumes_Å3": {"Au": 23.1, "I": 42.3}}, "ground_state": {"method": "r²SCAN+rVV10", "program": "our DFT code", "energy_above_hull_meV_per_atom": 7, "magnetic_order": "none"}, "notes_on_the_results": {"notes": ["The remaining notes are on the crystal's structure and ground state.", "The crystal lies 7 meV per atom above another structure of this formula, one built by analogy with a form of AuBr₃, in space group P2_1/c.", "In r²SCAN+rVV10, a gap as narrow as this crystal's is often half the real one, or less."]}, "run_times": {"this_property": ["Our DFT code, r²SCAN+rVV10 single point with Bader charges (8 atoms, 144 k-points): 19 s on 16 vCPUs (Intel Xeon)."]}}